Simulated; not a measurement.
{"formula": "Ba2YSnO6", "space_group": "Fm-3m", "property": "band gap", "method": {"name": "HSE06, without phonons or spin–orbit coupling", "program": "dft", "known_error": "In our tests HSE06 and r²SCAN disagreed on which magnets are half-metals, as on Co₂MnSi and Co₂FeSi, and we have no test of one spin's gap against measurement."}, "notes": ["HSE06 exaggerates a metal's splitting of the spins, and can make a half-metal of one that really has no such gap, or no moments.", "The calculation keeps the crystal's symmetry, so it could miss a gap that needs orbitals or charges to order, or atoms to pair.", "The remaining notes are on the crystal's structure and ground state.", "r²SCAN can give a metal moments that are too large, or that the real one lacks, and can choose the wrong order."], "caution": "The crystal's structure or ground state is in some doubt; see the notes after the results.", "structure": {"cell": {"a": 8.544}, "sites": [["Ba", "8c", 0.25, 0.25, 0.25], ["Y", "4a", 0, 0, 0], ["Sn", "4b", 0.5, 0.5, 0.5], ["O", "24e", 0.2596, 0, 0]], "relaxed_in": "r²SCAN", "starting_structure": "a calculated one from the Open Quantum Materials Database"}, "values": {"band_gap_eV": 0.0, "gap_of_one_spin_eV": 6.46, "sizes_of_the_largest_moments_within_atomic_spheres_μB": {"O": 0.18}}, "ground_state": {"method": "r²SCAN", "program": "dft", "energy_above_hull_meV_per_atom": 59, "band_gap_eV": 0.0, "band_gap_with_spin_orbit_eV": 0.0, "magnetic_order": "ferromagnetic"}, "notes_on_the_results": {"notes": ["It is a half-metal in HSE06: the majority spin has a gap of 6.46 eV, with the Fermi level about 0.5 eV above the gap's lower edge.", "In r²SCAN it is a half-metal too.", "The remaining notes are on the crystal's structure and ground state.", "The crystal's carriers and moments are those of holes in its anions' p bands. A functional without exact exchange spreads such holes too far, and so can a hybrid on the same symmetric structure. A real crystal would probably trap them, on single anions or in bonds between two, and not be a magnetic metal."]}, "run_times": {"this_property": ["HSE06 single point with band energies (10 atoms, 5×5×5 k-mesh, bands at 6 k-points, spin-polarised): 35 s on 16 vCPUs (AMD EPYC)."]}}